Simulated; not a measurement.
{"material": "GaN with Ca on 16.7% of the cation sites and Ti on 16.7% of the cation sites, as a (0001) film at +2% biaxial strain", "wanted": "its permittivity, stiffness and piezoelectric constants", "series": ["GaN with 8 X on cation sites and 8 Ti on cation sites, in a cell of 48 formula units, as a film at +2% strain: the element X changes", "GaN with n Ca on cation sites and n Ti on cation sites, in a cell of 48 formula units, as a film at +2% strain: the number n changes", "GaN with 8 Ca on cation sites and 8 Ti on cation sites, in a cell of 48 formula units, as a film: the strain changes", "GaN with 8 Ca on cation sites and 8 X on cation sites, in a cell of 48 formula units, as a film at +2% strain: the element X changes"], "method": "Plane-wave PAW DFT in our DFT code, at 0 K, in a neutral periodic cell of 48 formula units, Ga32Ca8Ti8N48, with a smooth cutoff centred at 570 eV (510 in HSE06). Structures were searched with the learned potential PET-MAD, and relaxed on the forces of r²SCAN+rVV10. The cations are in one fixed quasi-random arrangement. The film is a bulk cell with no surfaces, whose plane is held at this strain from the same composition's stress-free wurtzite phase (positive is tensile). Its height is free. Values in r²SCAN, PBEsol and LDA are each relaxed again in that functional, on its own lattice. Gaps are between the last filled and the first empty level on four k-points that include Γ, after a search for lower electronic states, and HSE06's are on the r²SCAN+rVV10 structures. Optical permittivities and Born charges are by perturbation theory, on k-points that our DFT code refines. The ions' harmonic response, the stiffness and the Berry phases are by finite differences on a shifted 2×2×2 k-mesh.", "definitions": "Permittivities are relative and at fixed strain, stiffnesses are at fixed field, and piezoelectric constants are the proper ones. All are those of one domain, with no part from moving walls, hopping defects or a change of phase. Axis 3 is c, from a cation to the anion that it bonds along c, and the tensors are averaged about it. d33f = e33/C33 and e31f = e31 − e33·C13/C33 are a clamped film's, kt² = e33²/(e33² + ε₀·ε33·C33), and the sound speed is the longitudinal one at open circuit. Stiffnesses are the slopes of the stress in the strained state, and C13 is that of σ3. The effective polar frequency is that at which one vibration with all the Born charges' strength would give the ions' part of the permittivity. The shifts are means along axis 3, for a field or a strain along it, and linearity is tested only there. Coordinations are Hoppe's effective ones.", "known_errors": ["Mean errors of r²SCAN+rVV10 against measurements at room temperature, with marks that were set beforehand: undoped wurtzites' stiffness, 5% on 15 values (mark 10%); undoped wurtzites' piezoelectric constants, 17% on 6 values (mark 20%); undoped wurtzites' static permittivity, 8% on 5 values (mark 15%); d33 in wurtzite alloys other than AlScN, 57% on 4 values (mark 30%), which misses; their gain in d33, 37% on 6 changes with doping (mark 50%); wurtzites' optical permittivity, 12% on 11 values (mark 10%) and 37% on 5 changes with doping (mark 50%), which misses.", "For GaN alone, the sizes were off by these amounts: static permittivity +0 to +1% (2 values); stiffness −2 to +5% (5 values); optical permittivity +1% (1 value).", "Most alloys' measured values are films' or resonators', and laboratories differ by up to about half, so that error may not all be the method's. Strained films, GaN's piezoelectric constants and hosts other than AlN, GaN and ZnO weren't checked against measurements.", "Against denser k-meshes, in three alloys, the semilocal permittivities, stiffnesses and e33 moved by 0.2% at most, and the shears' e by under 2%.", "In 8 polar cells VASP, along our DFT code's patterns of shifts, differed on average by 12.6% in the ions' part of ε33, 1.2% in e33 and 0.3% in C33.", "In 12 nitride alloys, the standard deviation between two or three quasi-random arrangements was 0 to 8% in e33, 1 to 12% in d33f and 0 to 5% in ε33."], "phases": {"wurtzite": {"static_permittivity_33": {"r²SCAN+rVV10": 14.31, "r²SCAN": 14.53, "PBEsol": 15.41, "LDA": 14.87}, "static_permittivity_11": {"r²SCAN+rVV10": 12.35, "r²SCAN": 12.51, "PBEsol": 13.13, "LDA": 12.68}, "optical_permittivity_33": {"r²SCAN+rVV10": 6.21, "r²SCAN": 6.18, "PBEsol": 6.85, "LDA": 6.74}, "optical_permittivity_11": {"r²SCAN+rVV10": 6.14, "r²SCAN": 6.12, "PBEsol": 6.72, "LDA": 6.63}, "e33_C_per_m2": {"r²SCAN+rVV10": 1.52, "r²SCAN": 1.41, "PBEsol": 1.54, "LDA": 1.67}, "e31_C_per_m2": {"r²SCAN+rVV10": -0.26, "r²SCAN": -0.22, "PBEsol": -0.26, "LDA": -0.31}, "e15_C_per_m2": {"r²SCAN+rVV10": -0.15, "r²SCAN": -0.12, "PBEsol": -0.15, "LDA": -0.18}, "d33f_pm_per_V": {"r²SCAN+rVV10": 7.11, "r²SCAN": 6.64, "PBEsol": 7.74, "LDA": 7.93}, "e31f_C_per_m2": {"r²SCAN+rVV10": -0.98, "r²SCAN": -0.87, "PBEsol": -1.01, "LDA": -1.15}, "thickness_coupling_kt2_percent": {"r²SCAN+rVV10": 7.8, "r²SCAN": 6.8, "PBEsol": 8.1, "LDA": 9.1}, "C33_GPa": {"r²SCAN+rVV10": 213, "r²SCAN": 212, "PBEsol": 199, "LDA": 210}, "C11_GPa": {"r²SCAN+rVV10": 242, "r²SCAN": 238, "PBEsol": 230, "LDA": 246}, "C12_GPa": {"r²SCAN+rVV10": 112, "r²SCAN": 106, "PBEsol": 105, "LDA": 116}, "C13_GPa": {"r²SCAN+rVV10": 101, "r²SCAN": 97, "PBEsol": 96, "LDA": 105}, "C44_GPa": {"r²SCAN+rVV10": 75, "r²SCAN": 76, "PBEsol": 71, "LDA": 74}, "sound_speed_along_c_km_per_s": {"r²SCAN+rVV10": 6.85, "r²SCAN": 6.82, "PBEsol": 6.62, "LDA": 6.75}, "gap_eV": {"r²SCAN+rVV10": 1.74, "r²SCAN": 1.75, "PBEsol": 1.49, "LDA": 1.45, "HSE06": 2.64}, "lattice_constants_A": {"r²SCAN+rVV10": [3.366, 5.148], "r²SCAN": [3.373, 5.166], "PBEsol": [3.366, 5.149], "LDA": [3.335, 5.095]}, "what_explains_them_in_r²SCAN+rVV10": {"c_over_a": 1.53, "mean_u": 0.3914, "least_and_most_buckling_of_a_column_A": [0.18, 0.68], "volume_per_cation_site_A3": 25.25, "density_g_per_cm3": 4.942, "by_element": {"Ga": {"coordination": 3.9, "bond_A": 1.97, "bader_charge_e": 1.63, "born_charge_11_33_e": [2.79, 2.85], "shift_against_N_pm_per_MV_per_cm": 0.35, "shift_against_N_pm_per_percent_of_strain": 0.92}, "Ca": {"coordination": 4.1, "bond_A": 2.305, "bader_charge_e": 1.46, "born_charge_11_33_e": [2.2, 2.37], "shift_against_N_pm_per_MV_per_cm": 0.48, "shift_against_N_pm_per_percent_of_strain": 2.4}, "Ti": {"coordination": 3.8, "bond_A": 1.938, "bader_charge_e": 2.03, "born_charge_11_33_e": [3.47, 3.79], "shift_against_N_pm_per_MV_per_cm": 0.36, "shift_against_N_pm_per_percent_of_strain": 1.54}, "N": {"coordination": 3.5, "bond_A": 1.976, "bader_charge_e": -1.67, "born_charge_11_33_e": [-2.8, -2.93]}}, "mean_stress_in_the_plane_GPa": 5.5, "effective_polar_frequency_11_33_per_cm": [480, 437], "ions'_part_of_the_permittivity_33": {"linear": 8.1, "between fields of ±1 MV/cm": 8.11}, "with_the_ions_clamped": {"e33_C_per_m2": -0.8, "C33_GPa": 342}, "ions'_part_of_e33_C_per_m2": {"linear": 2.32, "between strains of ±0.5%": 2.32}}}}, "changes": {"from": "GaN with Ca on 16.7% of the cation sites and Ti on 16.7% of the cation sites, as a (0001) film at 0% biaxial strain", "the wurtzite phase's static permittivity along c": {"r²SCAN+rVV10": 0.47, "r²SCAN": 0.43, "PBEsol": 0.64, "LDA": 0.64, "methods_agree_on_the_sign": "yes"}, "the wurtzite phase's e33, in C/m²": {"r²SCAN+rVV10": 0.36, "r²SCAN": 0.36, "PBEsol": 0.39, "LDA": 0.39, "methods_agree_on_the_sign": "yes"}, "the wurtzite phase's d33 with its plane clamped, in pm/V": {"r²SCAN+rVV10": 2.3, "r²SCAN": 2.27, "PBEsol": 2.68, "LDA": 2.63, "methods_agree_on_the_sign": "yes"}, "the wurtzite phase's thickness coupling kt², in %": {"r²SCAN+rVV10": 3.4, "r²SCAN": 3.3, "PBEsol": 3.8, "LDA": 4.0, "methods_agree_on_the_sign": "yes"}, "the wurtzite phase's C33, in GPa": {"r²SCAN+rVV10": -29, "r²SCAN": -28, "PBEsol": -29, "LDA": -31, "methods_agree_on_the_sign": "yes"}}, "r²SCAN+rVV10_structure_of_the_wurtzite_phase": {"cell_A": [[10.097, 0.0, 0.0], [0.0, 11.658, 0.0], [0.0, 0.0, 10.297]], "fractional_positions": {"Ga": "0.9975 0.0039 0.0008; 0.1710 0.2440 0.0029; 0.0033 0.1581 0.2513; 0.9946 0.0025 0.5035; 0.1614 0.2579 0.5037; 0.9984 0.1716 0.7505; 0.1589 0.4184 0.7475; 0.9835 0.6692 0.2568; 0.1591 0.9194 0.2527; 0.9971 0.4981 0.5067; 0.9937 0.6654 0.7423; 0.1564 0.9126 0.7504; 0.3311 0.1625 0.2603; 0.5065 0.4124 0.2619; 0.5069 0.2510 0.5019; 0.3350 0.5013 0.0143; 0.5047 0.7370 0.0027; 0.5103 0.9203 0.2584; 0.5186 0.7521 0.4995; 0.5086 0.9025 0.7519; 0.8386 0.2513 0.9980; 0.6691 0.1626 0.2557; 0.6718 0.9998 0.5071; 0.8358 0.2449 0.5014; 0.6725 0.1725 0.7464; 0.8364 0.4149 0.7466; 0.6632 0.4935 0.0026; 0.8292 0.9213 0.2589; 0.6758 0.4996 0.5010; 0.8320 0.7552 0.5091; 0.6742 0.6633 0.7485; 0.8401 0.9272 0.7503", "Ca": "0.1651 0.4094 0.2349; 0.3324 0.9919 0.9900; 0.3336 0.9921 0.4885; 0.3329 0.1618 0.7329; 0.5051 0.4234 0.7442; 0.3308 0.6882 0.7531; 0.6627 0.0111 0.9850; 0.8282 0.7559 0.9812", "Ti": "0.9970 0.4987 0.9935; 0.1583 0.7434 0.0129; 0.1511 0.7488 0.4904; 0.5010 0.2598 0.0084; 0.3388 0.6695 0.2435; 0.3250 0.5016 0.4965; 0.8316 0.4130 0.2468; 0.6707 0.6653 0.2520", "N": "0.9953 0.9964 0.1933; 0.1666 0.2205 0.1879; 0.0000 0.1663 0.4411; 0.1614 0.4255 0.4530; 0.0049 0.0086 0.6907; 0.1423 0.2644 0.6899; 0.0048 0.1709 0.9425; 0.1661 0.4185 0.9614; 0.9711 0.5119 0.1801; 0.1556 0.7446 0.2045; 0.9875 0.6606 0.4454; 0.1330 0.9009 0.4375; 0.9969 0.5018 0.6974; 0.1336 0.7581 0.6697; 0.0207 0.6500 0.9340; 0.1401 0.8914 0.9449; 0.3347 0.9924 0.2272; 0.5030 0.2494 0.2036; 0.3311 0.1922 0.4479; 0.5057 0.4232 0.4523; 0.3316 0.9639 0.7156; 0.5232 0.2439 0.6811; 0.3450 0.1912 0.9554; 0.4933 0.4200 0.9726; 0.3581 0.5125 0.2100; 0.5083 0.7472 0.2026; 0.3310 0.6724 0.4376; 0.5300 0.9049 0.4415; 0.3072 0.5016 0.6733; 0.5299 0.7476 0.6800; 0.3244 0.6662 0.9871; 0.5084 0.8824 0.9363; 0.6698 0.0028 0.2074; 0.8379 0.2510 0.1926; 0.6729 0.1666 0.4431; 0.8386 0.4126 0.4340; 0.6711 0.0031 0.6990; 0.8376 0.2524 0.6909; 0.6672 0.2040 0.9366; 0.8345 0.4186 0.9431; 0.6705 0.4957 0.1998; 0.8234 0.7529 0.2108; 0.6768 0.6624 0.4369; 0.8351 0.9177 0.4509; 0.6987 0.5103 0.6819; 0.8355 0.7547 0.7021; 0.6458 0.6432 0.9371; 0.8511 0.9365 0.9303"}}, "run_times": ["one phase's search with PET-MAD, and its r²SCAN+rVV10 relaxations in our DFT code, 2 runs (96 atoms): 151 to 298 s each on 8 vCPUs (AMD EPYC).", "one phase's r²SCAN+rVV10 relaxations in our DFT code as a clamped film, with starts and steps from PET-MAD (96 atoms): 269 s on 8 vCPUs (Intel Xeon).", "r²SCAN+rVV10 relaxations and responses to fields and strains, for 1 phase, in our DFT code (96 atoms): 137 s on one H100.", "the phases relaxed again in r²SCAN, in our DFT code, with steps from PET-MAD (96 atoms): 145 s on 8 vCPUs (AMD EPYC).", "r²SCAN relaxations and responses to fields and strains, for 1 phase, in our DFT code (96 atoms): 88 s on one H100.", "the phases relaxed again in PBEsol, in our DFT code, with steps from PET-MAD (96 atoms): 114 s on 8 vCPUs (Intel Xeon).", "PBEsol relaxations and responses to fields and strains, for 1 phase, in our DFT code (96 atoms): 72 s on one H100.", "the phases relaxed again in LDA, in our DFT code, with steps from PET-MAD (96 atoms): 129 s on 8 vCPUs (AMD EPYC).", "LDA relaxations and responses to fields and strains, for 1 phase, in our DFT code (96 atoms): 64 s on one H100.", "HSE06 single points in our DFT code, with a search for lower electronic states (96 atoms): 13 s on one H100."]}